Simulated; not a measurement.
{"molecule": "HfCl2(OEt)", "what": "How dichloro(ethoxo)hafnium ionises, takes up an electron and breaks into ions, in the gas", "formula": "C2H5Cl2HfO", "ligands": {"OEt": "ethoxo"}, "about": "Each species is calculated as one molecule in vacuum, in its lowest form found. Molecules are chosen to fill series, and some have never been made.", "series": ["The ions of MCl2(OEt), in the gas", "The ions of HfCl2X, in the gas", "The ions of HfClₙ(OEt), in the gas", "The ions of HfCl₃₋ₙ(OEt)ₙ, in the gas", "Ions by the loss of Cl from MCl2(OEt), in the gas", "Ions by the loss of Cl from HfCl2X, in the gas", "Ions by the loss of Cl from HfClₙ(OEt), in the gas", "Ions by the loss of OEt from MCl2(OEt), in the gas", "Ions by the loss of X from HfCl2X, in the gas", "Ions by the loss of OEt from HfClₙ(OEt), in the gas"], "method": {"program": "PySCF 2.15.1, with density fitting. Our own code converges most of its orbitals, by direct minimisation, moves the atoms, and does some of its sums in a faster order.", "structures": "Relaxed in ωB97X-D3(BJ) and def2-TZVP (def2-SVP on C and H past 12 atoms), with core potentials beyond Kr, and with diffuse s and p functions for an anion. Differences of its forces gave the harmonic vibrations. Hirshfeld's charges and spins rest on spherical, spin-restricted Hartree–Fock atoms in their ground configurations, with fractional fillings.", "search": "A neutral's shapes, conformers and spins were searched with the learned potential OrbMol-v2, and then with DFT. Each ion was relaxed in its likely spins, first in def2-SVP, from the neutral's structure, from forms that the potential proposed and, with up to 8 atoms, from stretched and bent ones. It's the lowest form that any start reached, even if its bonds changed. Other isomers weren't searched for, and may lie lower.", "energies": "Differences of single points on those structures, with all electrons and scalar relativity (X2C), in x2c-TZVPPall with diffuse s, p and d functions (on H, x2c-TZVPall with a diffuse s). Each electronic state is the lowest found in ωB97X-D3(BJ), and the other methods start from it. Open shells are unrestricted, and so is a singlet where that was found to lower it. The main method is ωB97M-V, whose VV10 term is added after convergence, and B2GP-PLYP is a double hybrid. Each species has the spin that is lowest in ωB97M-V, unless all three other functionals put another lower. PBE0, and r²SCAN more so, tend to spread a hole or an extra electron too widely, which makes such ions too stable. An anion counts only if it holds its electron, in ωB97M-V and at its own structure, since the energy of one that doesn't depends on the basis.", "CCSD(T)": "On BHandHLYP's determinant of the same state, in x2c-QZVPPall with diffuse s to f functions (on H, x2c-TZVPPall with diffuse s and p). The empty orbitals are cut to the natural ones with fillings over about 10⁻⁴, and MP2 adds the rest. The valence is correlated, with the outer core of groups 1 to 12 and the filled d shell of groups 13 and 14. It isn't extrapolated to a complete basis.", "shared_terms": "Every method's value includes the same spin–orbit shift, from two-component X2C with Boettger's screening, in a split-valence basis, with 30% exact and 70% non-collinear Slater exchange, whose spin part is scaled where a transition metal's spin would otherwise change. In tests that scaling itself lowered a state by up to 0.14 eV (2% of an ionisation energy), and which states had it isn't recorded. The shift can also miss much of a degenerate level's lowering, which matters most in small radicals of heavy metals. Adiabatic values and thresholds are for 0 K, with the same unscaled zero-point energies. Vertical ones have none. An affinity is positive where the anion lies below the neutral.", "neutrals_whose_search_was_refined_in_PBE0-D3(BJ)_in_dft": ["HfCl2(OEt)", "HfCl2", "OEt"]}, "checks_against_measurements": ["On 24 measured vertical ionisation energies of transition metals' compounds (d⁰ and d¹⁰ halides and oxides, metallocenes and two carbonyls), ωB97M-V is off by a mean of 0.22 eV (2.3%), which passes the limit of 5% that was set beforehand, as do its trends. It had no case like this one, so this counts as unchecked.", "On 23 measured adiabatic ionisation energies of transition metals' compounds (small oxides, carbonyls, Cp compounds and three monofluorides), ωB97M-V is off by a mean of 0.22 eV (2.9%), which passes the limit of 5% that was set beforehand, as do its trends. It had no case like this one, so this counts as unchecked.", "On 36 measured adiabatic electron affinities of transition metals' compounds (mostly oxides and carbonyls, with only two halides), ωB97M-V is off by a mean of 0.20 eV (9.8%), which passes the limit of 12% that was set beforehand, as do its trends. It had no case like this one, so this counts as unchecked.", "On 14 measured vertical detachment energies (two thirds of them of metal halides' closed-shell anions), ωB97M-V is off by a mean of 0.13 eV (2.7%), but that is too few to judge. It gave no value for 1 more. Its mean signed error is -2.0%, and its largest is 0.22 eV. Its differences between related molecules are 17% off, and 5 of the 5 that are clearly not zero have the right sign. The other methods' mean errors are PBE0-D3(BJ) 11.1% on 14, r²SCAN-D4 15.0% on 14, B2GP-PLYP-D3(BJ) 5.4% on 14, CCSD(T) 1.2% on 14.", "On 16 measured thresholds of dissociative ionisation (of halomethanes, three hydrides and three carbonyls), ωB97M-V is off by a mean of 0.25 eV (2.1%), which passes the limit of 3% that was set beforehand, as do its trends. It had no case like this one, so this counts as unchecked.", "Vertical affinities and the other thresholds have no check of their own."], "check_of_the_search": "120 of these molecules, of up to 25 atoms, were drawn at random and calculated again from other starts, with twice the search. Of 63 main-group ones, 59 kept their ionisation energies and adiabatic affinity within 0.05 eV (about 0.5% of an ionisation energy), and in 1 a value changed by over 0.2 eV or only one search found the ion. Of 57 with a transition metal, 54 kept their ionisation energies and adiabatic affinity within 0.05 eV (about 0.5% of an ionisation energy), and in none a value changed by over 0.2 eV or only one search found the ion.", "check_in_a_second_code": "Psi4 1.11 repeated ωB97M-V's single points for 56 small molecules drawn at random, from its own first guess and with no search for the electronic state. Of 99 adiabatic ionisation energies and affinities, 88 agree within 0.02 eV (about 0.2% of an ionisation energy, or 1% of an affinity), and 9 differ by over 0.1 eV. In 8 of those Psi4's total energies are the higher, as they would be if it stopped in a higher state. The median difference is 0.3 meV. ", "doubts": ["Some of these results are doubtful; see the notes after them."], "ionisation": {"vertical_ionisation_energy": {"eV": {"ωB97M-V": 7.31, "PBE0-D3(BJ)": 7.34, "r²SCAN-D4": 7.39, "B2GP-PLYP-D3(BJ)": 7.27, "CCSD(T)": 7.29}, "agreement": "They agree on its sign, and span 0.12 eV (2% of ωB97M-V's).", "of_which_eV": {"spin–orbit": 0.01}}, "adiabatic_ionisation_energy": {"eV": {"ωB97M-V": 7.03, "PBE0-D3(BJ)": 7.02, "r²SCAN-D4": 7.04, "B2GP-PLYP-D3(BJ)": 7.0, "CCSD(T)": 7.05}, "agreement": "They agree on its sign, and span 0.05 eV (1% of ωB97M-V's).", "of_which_eV": {"zero-point": 0.02, "spin–orbit": -0.02}}, "the_ion's_relaxation_from_the_neutral's_structure_in_ωB97M-V_eV": -0.27, "the_orbital_that_is_emptied_in_ωB97M-V": {"percent_on": {"Hf 5d": 59, "Hf 6s": 34, "beyond the free atoms' filled and partly filled shells": 7}, "rms_radius_Å": 1.6, "without_that_electron_it_is_a": "singlet"}}, "attachment": {"vertical_electron_affinity": {"eV": {"ωB97M-V": 0.89, "PBE0-D3(BJ)": 0.8, "r²SCAN-D4": 0.72, "B2GP-PLYP-D3(BJ)": 0.91, "CCSD(T)": 1.01}, "agreement": "They agree on its sign, and span 0.29 eV (33% of ωB97M-V's).", "of_which_eV": {"spin–orbit": 0.01}}, "adiabatic_electron_affinity": {"eV": {"ωB97M-V": 0.94, "PBE0-D3(BJ)": 0.83, "r²SCAN-D4": 0.74, "B2GP-PLYP-D3(BJ)": 0.94, "CCSD(T)": 1.07}, "agreement": "They agree on its sign, and span 0.33 eV (35% of ωB97M-V's).", "of_which_eV": {"zero-point": 0.03, "spin–orbit": 0.0}}, "anion's_vertical_detachment_energy": {"eV": {"ωB97M-V": 1.03, "PBE0-D3(BJ)": 0.93, "r²SCAN-D4": 0.85, "B2GP-PLYP-D3(BJ)": 1.03, "CCSD(T)": 1.14}, "agreement": "They agree on its sign, and span 0.29 eV (28% of ωB97M-V's).", "of_which_eV": {"spin–orbit": 0.01}}, "the_ion's_relaxation_from_the_neutral's_structure_in_ωB97M-V_eV": -0.03, "the_extra_electron's_orbital_in_the_relaxed_anion_in_ωB97M-V": {"percent_on": {"Hf 5d": 48, "Hf 6s": 44, "beyond the free atoms' filled and partly filled shells": 6}, "rms_radius_Å": 2.1, "without_that_electron_it_is_a": "doublet"}}, "breaking": {"a_threshold_is": "The least energy that an electron has to bring, for two parts at rest in their lowest forms. An ion can appear later than that, since no barrier or rate of breaking is calculated, and attachment happens only at the molecule's resonances, which aren't calculated either. A negative threshold means that the step gives out energy. To break a bond into neutrals or an ion pair, an electron usually has to excite the molecule first, which can take several eV more than the energy given. Only the breaks that are listed were calculated, and another, such as one within a ligand or the loss of H2 or HX, may need less.", "breaks": [{"parts": [{"species": "HfCl(OEt)", "name": "chloro(ethoxo)hafnium", "spins": {"HfCl(OEt)": "singlet", "HfCl(OEt)⁺": "doublet", "HfCl(OEt)⁻": "doublet"}, "in_ωB97M-V_eV": {"adiabatic ionisation energy": 6.89, "adiabatic electron affinity": 0.66}}, {"species": "Cl", "name": "chlorine atom", "spins": {"Cl": "doublet", "Cl⁺": "triplet", "Cl⁻": "singlet"}, "in_ωB97M-V_eV": {"adiabatic ionisation energy": 12.99, "adiabatic electron affinity": 3.59}}], "thresholds": [{"bond dissociation energy at 0 K": "HfCl2(OEt) → HfCl(OEt) + Cl", "eV": {"ωB97M-V": 5.03, "PBE0-D3(BJ)": 5.27, "r²SCAN-D4": 5.43, "B2GP-PLYP-D3(BJ)": 5.1, "CCSD(T)": 4.98}, "agreement": "They agree on its sign, and span 0.45 eV (9% of ωB97M-V's).", "of_which_eV": {"zero-point": -0.03, "spin–orbit": -0.07}}, {"dissociative ionisation": "e⁻ + HfCl2(OEt) → HfCl(OEt)⁺ + Cl + 2 e⁻", "eV": {"ωB97M-V": 11.91, "PBE0-D3(BJ)": 11.82, "r²SCAN-D4": 11.94, "B2GP-PLYP-D3(BJ)": 11.83, "CCSD(T)": 11.91}, "agreement": "They agree on its sign, and span 0.12 eV (1% of ωB97M-V's).", "of_which_eV": {"zero-point": -0.02, "spin–orbit": -0.04}, "dissociation_energy_of_HfCl2(OEt)⁺_into_these_in_ωB97M-V_eV": 4.88}, {"dissociative ionisation": "e⁻ + HfCl2(OEt) → HfCl(OEt) + Cl⁺ + 2 e⁻", "eV": {"ωB97M-V": 18.01, "PBE0-D3(BJ)": 18.25, "r²SCAN-D4": 18.46, "B2GP-PLYP-D3(BJ)": 17.99, "CCSD(T)": 17.88}, "agreement": "They agree on its sign, and span 0.58 eV (3% of ωB97M-V's).", "of_which_eV": {"zero-point": -0.03, "spin–orbit": -0.04}, "dissociation_energy_of_HfCl2(OEt)⁺_into_these_in_ωB97M-V_eV": 10.98}, {"dissociative attachment": "e⁻ + HfCl2(OEt) → HfCl(OEt)⁻ + Cl", "eV": {"ωB97M-V": 4.37, "PBE0-D3(BJ)": 4.48, "r²SCAN-D4": 4.67, "B2GP-PLYP-D3(BJ)": 4.42, "CCSD(T)": 4.3}, "agreement": "They agree on its sign, and span 0.37 eV (8% of ωB97M-V's).", "of_which_eV": {"zero-point": -0.06, "spin–orbit": -0.12}, "dissociation_energy_of_HfCl2(OEt)⁻_into_these_in_ωB97M-V_eV": 5.31}, {"dissociative attachment": "e⁻ + HfCl2(OEt) → HfCl(OEt) + Cl⁻", "eV": {"ωB97M-V": 1.44, "PBE0-D3(BJ)": 1.75, "r²SCAN-D4": 1.86, "B2GP-PLYP-D3(BJ)": 1.59, "CCSD(T)": 1.46}, "agreement": "They agree on its sign, and span 0.42 eV (29% of ωB97M-V's).", "of_which_eV": {"zero-point": -0.03, "spin–orbit": -0.03}, "dissociation_energy_of_HfCl2(OEt)⁻_into_these_in_ωB97M-V_eV": 2.38}, {"ion pair": "e⁻ + HfCl2(OEt) → HfCl(OEt)⁺ + Cl⁻ + e⁻", "eV": {"ωB97M-V": 8.33, "PBE0-D3(BJ)": 8.3, "r²SCAN-D4": 8.37, "B2GP-PLYP-D3(BJ)": 8.32, "CCSD(T)": 8.39}, "agreement": "They agree on its sign, and span 0.09 eV (1% of ωB97M-V's).", "of_which_eV": {"zero-point": -0.02, "spin–orbit": 0.0}}]}, {"parts": [{"species": "HfCl2", "name": "hafnium dichloride", "spins": {"HfCl2": "singlet", "HfCl2⁺": "doublet", "HfCl2⁻": "doublet"}, "in_ωB97M-V_eV": {"adiabatic ionisation energy": 7.66, "adiabatic electron affinity": 1.25}}, {"species": "OEt", "name": "ethoxyl radical", "spins": {"OEt": "doublet", "OEt⁺": "singlet", "OEt⁻": "singlet"}, "in_ωB97M-V_eV": {"adiabatic ionisation energy, to OEt⁺ (rearranged)": 6.28, "adiabatic electron affinity": 1.55}, "notes": ["OEt⁺ has 1 stretched or broken C–H bond (1.89 Å) and 1 new O–H contact at a bonding distance (0.98 Å).", "In the search's def2-SVP, the lowest form with the neutral's bonds is a triplet 3.9 eV higher, which may not be a minimum."]}], "thresholds": [{"bond dissociation energy at 0 K": "HfCl2(OEt) → HfCl2 + OEt", "eV": {"ωB97M-V": 5.07, "PBE0-D3(BJ)": 5.17, "r²SCAN-D4": 5.3, "B2GP-PLYP-D3(BJ)": 5.38, "CCSD(T)": 5.29}, "agreement": "They agree on its sign, and span 0.31 eV (6% of ωB97M-V's).", "of_which_eV": {"zero-point": -0.17, "spin–orbit": -0.01}}, {"dissociative ionisation": "e⁻ + HfCl2(OEt) → HfCl2⁺ + OEt + 2 e⁻", "eV": {"ωB97M-V": 12.74, "PBE0-D3(BJ)": 12.58, "r²SCAN-D4": 12.65, "B2GP-PLYP-D3(BJ)": 12.84, "CCSD(T)": 12.9}, "agreement": "They agree on its sign, and span 0.32 eV (3% of ωB97M-V's).", "of_which_eV": {"zero-point": -0.16, "spin–orbit": 0.03}, "dissociation_energy_of_HfCl2(OEt)⁺_into_these_in_ωB97M-V_eV": 5.71}, {"dissociative ionisation": "e⁻ + HfCl2(OEt) → HfCl2 + OEt⁺ (rearranged) + 2 e⁻", "eV": {"ωB97M-V": 11.35, "PBE0-D3(BJ)": 11.58, "r²SCAN-D4": 11.74, "B2GP-PLYP-D3(BJ)": 11.67, "CCSD(T)": 11.6}, "agreement": "They agree on its sign, and span 0.39 eV (3% of ωB97M-V's).", "of_which_eV": {"zero-point": -0.05, "spin–orbit": -0.01}, "dissociation_energy_of_HfCl2(OEt)⁺_into_these_in_ωB97M-V_eV": 4.32}, {"dissociative attachment": "e⁻ + HfCl2(OEt) → HfCl2⁻ + OEt", "eV": {"ωB97M-V": 3.82, "PBE0-D3(BJ)": 3.9, "r²SCAN-D4": 4.07, "B2GP-PLYP-D3(BJ)": 4.03, "CCSD(T)": 3.94}, "agreement": "They agree on its sign, and span 0.25 eV (7% of ωB97M-V's).", "of_which_eV": {"zero-point": -0.17, "spin–orbit": -0.06}, "dissociation_energy_of_HfCl2(OEt)⁻_into_these_in_ωB97M-V_eV": 4.76}, {"dissociative attachment": "e⁻ + HfCl2(OEt) → HfCl2 + OEt⁻", "eV": {"ωB97M-V": 3.53, "PBE0-D3(BJ)": 3.72, "r²SCAN-D4": 3.81, "B2GP-PLYP-D3(BJ)": 3.77, "CCSD(T)": 3.63}, "agreement": "They agree on its sign, and span 0.28 eV (8% of ωB97M-V's).", "of_which_eV": {"zero-point": -0.16, "spin–orbit": -0.01}, "dissociation_energy_of_HfCl2(OEt)⁻_into_these_in_ωB97M-V_eV": 4.47}, {"ion pair": "e⁻ + HfCl2(OEt) → HfCl2⁻ + OEt⁺ (rearranged) + e⁻", "eV": {"ωB97M-V": 10.1, "PBE0-D3(BJ)": 10.3, "r²SCAN-D4": 10.51, "B2GP-PLYP-D3(BJ)": 10.32, "CCSD(T)": 10.26}, "agreement": "They agree on its sign, and span 0.41 eV (4% of ωB97M-V's).", "of_which_eV": {"zero-point": -0.06, "spin–orbit": -0.06}}]}], "notes": ["In ωB97M-V the lowest dissociative ionisation here is e⁻ + HfCl2(OEt) → HfCl2 + OEt⁺ (rearranged) + 2 e⁻, at 11.35 eV. It's the lowest in the other methods too.", "Of the thresholds given, the lowest whose ion keeps its own bonds is e⁻ + HfCl2(OEt) → HfCl(OEt)⁺ + Cl + 2 e⁻, at 11.91 eV.", "In ωB97M-V the lowest dissociative attachment here is e⁻ + HfCl2(OEt) → HfCl(OEt) + Cl⁻, at 1.44 eV. It's the lowest in the other methods too."]}, "structures": [{"species": "HfCl2(OEt)", "spin": "doublet", "⟨S²⟩_in_ωB97M-V": 0.75, "in_ωB97X-D3(BJ)": {"parts": [{"part": "Hf", "count": 1, "Hirshfeld_charge_e": 0.61, "Hirshfeld_spin": 0.94}, {"part": "Cl", "count": 2, "distances_Å": {"Hf–Cl": 2.353}, "Hirshfeld_charge_e": -0.23, "Hirshfeld_spin": 0.02}, {"part": "OEt", "count": 1, "distances_Å": {"Hf–O": 1.886}, "Hirshfeld_charge_e": -0.15, "Hirshfeld_spin": 0.02}], "angles_degrees": {"Cl–Hf–Cl": [124], "Cl–Hf–O": [118]}, "zero_point_energy_eV": 1.977, "atoms_Å": "Hf 0.000 0.000 0.000; Cl -1.396 -1.870 0.300; Cl -0.784 2.209 -0.191; C 3.868 0.918 -0.699; C 3.263 -0.396 -0.241; O 1.861 -0.288 -0.117; H 3.649 1.712 0.019; H 3.461 1.209 -1.671; H 4.953 0.823 -0.792; H 3.482 -1.195 -0.956; H 3.669 -0.693 0.730"}}, {"species": "HfCl2(OEt)⁺", "spin": "singlet", "starts_relaxed": {"by the learned potential": 30, "by DFT": 3}, "in_ωB97X-D3(BJ)": {"parts": [{"part": "Hf", "count": 1, "Hirshfeld_charge_e": 1.13}, {"part": "Cl", "count": 2, "distances_Å": {"Hf–Cl": 2.28}, "Hirshfeld_charge_e": -0.08}, {"part": "OEt", "count": 1, "distances_Å": {"Hf–O": 1.83}, "Hirshfeld_charge_e": 0.03}], "angles_degrees": {"Cl–Hf–Cl": [112], "Cl–Hf–O": [110]}, "zero_point_energy_eV": 1.997, "atoms_Å": "Hf 0.000 0.000 0.000; Cl 1.477 1.518 -0.846; Cl -2.117 0.310 -0.790; C 0.398 1.811 3.448; C -0.024 0.375 3.243; O 0.013 0.045 1.829; H 1.415 1.978 3.087; H 0.374 2.038 4.516; H -0.284 2.497 2.942; H -1.046 0.189 3.574; H 0.649 -0.329 3.734"}}, {"species": "HfCl2(OEt)⁻", "spin": "singlet", "spins_relaxed": ["singlet", "triplet"], "starts_relaxed": {"by the learned potential": 52, "by DFT": 6}, "in_ωB97X-D3(BJ)": {"parts": [{"part": "Hf", "count": 1, "Hirshfeld_charge_e": 0.03}, {"part": "Cl", "count": 2, "distances_Å": {"Hf–Cl": 2.407}, "Hirshfeld_charge_e": -0.36}, {"part": "OEt", "count": 1, "distances_Å": {"Hf–O": 1.919}, "Hirshfeld_charge_e": -0.32}], "angles_degrees": {"Cl–Hf–Cl": [128], "Cl–Hf–O": [115, 117]}, "zero_point_energy_eV": 1.946, "atoms_Å": "Hf 0.000 0.000 0.000; Cl -1.401 -1.934 0.301; Cl -0.671 2.302 -0.185; C 3.867 0.928 -0.680; C 3.266 -0.411 -0.274; O 1.889 -0.320 -0.121; H 3.652 1.683 0.081; H 3.429 1.264 -1.623; H 4.954 0.846 -0.801; H 3.499 -1.168 -1.036; H 3.715 -0.749 0.670"}}], "notes_on_the_results": {"doubts": ["In the reference determinant of CCSD(T), HfCl2 is a mixture of spins (⟨S²⟩ is 0.51, against 0.00 for a pure singlet), which makes CCSD(T) and B2GP-PLYP-D3(BJ) less sure.", "OEt keeps 1 imaginary mode, of up to 64i cm⁻¹, which pushing the atoms that way didn't remove."]}, "run_times": ["ωB97X-D3(BJ) relaxations of a neutral species, with its vibrations, and its single points in four functionals and with spin–orbit coupling, and its ions at that structure, its Hartree–Fock orbitals and its dipole in small fields, in PySCF, 2 runs (10 to 11 atoms): 820 to 1,631 s each on 8 vCPUs (AMD EPYC).", "CCSD(T) in a quadruple-zeta basis, in PySCF, 12 runs (10 to 11 atoms): 236 to 6,940 s each on 16 vCPUs (AMD EPYC, Intel Xeon).", "search over the ions' shapes, conformers and spins, with the learned potential OrbMol-v2, 4 runs (3 to 11 atoms): 21 to 68 s each on 4 vCPUs (AMD EPYC, Intel Xeon).", "ωB97X-D3(BJ) relaxations of a cation, with its vibrations, and its single points in four functionals and with spin–orbit coupling, in PySCF, 2 runs (10 to 11 atoms): 686 to 910 s each on 8 vCPUs (AMD EPYC).", "ωB97X-D3(BJ) relaxations of an anion, with its vibrations, and its single points in four functionals and with spin–orbit coupling, in PySCF, 2 runs (10 to 11 atoms): 1,216 to 1,310 s each on 8 vCPUs (AMD EPYC, Intel Xeon).", "search over shapes, conformers and spins, with the learned potential OrbMol-v2 (10 atoms): 27 s on 4 vCPUs (Intel Xeon).", "ωB97X-D3(BJ) relaxations of a neutral species, with its vibrations, and its single points in four functionals and with spin–orbit coupling, and its ions at that structure, its Hartree–Fock orbitals and its dipole in small fields, in PySCF, 3 runs (1 to 8 atoms): 20 to 482 s each on 4 vCPUs (AMD EPYC).", "CCSD(T) in a quadruple-zeta basis, in PySCF, 6 runs (1 to 8 atoms): 6 to 244 s each on 4 vCPUs (AMD EPYC).", "ωB97X-D3(BJ) relaxations of a cation, with its vibrations, and its single points in four functionals and with spin–orbit coupling, in PySCF, 3 runs (1 to 8 atoms): 14 to 271 s each on 4 vCPUs (AMD EPYC).", "ωB97X-D3(BJ) relaxations of an anion, with its vibrations, and its single points in four functionals and with spin–orbit coupling, in PySCF, 3 runs (1 to 8 atoms): 13 to 387 s each on 4 vCPUs (AMD EPYC).", "CCSD(T) in a quadruple-zeta basis, in PySCF, 3 runs (3 atoms): 225 to 742 s each on 8 vCPUs (AMD EPYC)."]}